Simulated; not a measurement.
{"material": "amorphous SiO₂/largely crystalline HfO₂ with an oxide layer of 50% Al and 50% Sc", "family": "dipole layers between amorphous silica and largely crystalline hafnia", "design": {"dopant": "Sc", "codopant": "Al", "share": 50}, "added_cations_1e14_per_cm2": {"Al": 3.63, "Sc": 3.63}, "method": "Learned potentials made this structure. NEP89 quenched the two films, and PET-MAD relaxed them, and then, with every mass set to 25 u, melted the middle of the stack at 5000 K, held it at 3200 K for 4.5 ps, cooled it to 1400 K in 9 ps and then to 100 K, and relaxed it. r²SCAN at 500 eV (PAW, Γ point, dipole correction) then relaxed it for up to 12 steps, towards 0.12 eV/Å. Atoms tagged 0 stayed where the potentials put them, and those tagged 2 moved as one body. The undoped stacks' and crystalline oxides' values were calculated beforehand in the DFT code, with the same PAW files. A threshold shift is the vacuum step of a blank, which is the same stack with a layer of HfO₂, less this stack's.", "check_against_measurements": "This method missed its check: for six elements, differences between mean shifts were 0.32 V off, where 0.25 was allowed and predicting no change gives 0.44. That supports a large change's direction, and not its size. The other quantities are unchecked. Measured with Al alone, in other stacks: +40 mV for each 10¹⁴/cm² (Suarez-Segovia et al., IEEE Electron Device Letters), and +0.12 V for 0.56 nm of its oxide (Zheng et al., IEEE Transactions on Electron Devices, 2022). Measured with Sc alone, in other stacks: −0.05 V for a whole film of its oxide, with fixed charge taken out (Adachi et al., ECS Transactions 11(4), 157, 2007).", "limits": "There is no silicon channel, gate metal or fixed charge, and the layer was put at the interface by hand. The potentials have no explicit long-range electrostatics. PET-MAD's energies favour large dipoles more than r²SCAN's do, so it probably exaggerates differences between layers. The slab's free faces can set its gap. The melt's height is fixed by an assumed volume for each oxide, which the added thickness mostly repeats.", "note": "This is one small glass. Its step scatters from glass to glass by 0.6 to 1.2 V, depending on the layer, so only the mean of many is a prediction. A state's shares are as the DFT code divides it among the atoms, and another division would give other shares.", "zero_of_the_shifts": "The blank only adds HfO₂ to HfO₂, which should shift nothing, yet its vacuum step lies 0.26 ± 0.05 V from that of the stack with no layer, for an unknown cause. So the zero of these shifts is unsure by about that much, and those from the blank were mostly more negative than the measured ones. This layer's mean shift is negative from the blank and positive from the stack with no layer, so the calculation doesn't show which way it moves a threshold.", "threshold_shift_of_all_cells_V": {"mean": -0.108, "standard_error": 0.071, "cells": 127, "mean_from_the_stack_with_no_layer": 0.156}, "r2SCAN": {"vacuum_step_hafnia_less_silica_eV": -0.889, "slab_gap_eV": 3.746, "highest_filled_state_shares": {"O": 0.95, "Si": 0.0, "Hf": 0.05, "Sc": 0.0, "Al": 0.0}, "lowest_empty_state_shares": {"O": 0.22, "Si": 0.01, "Hf": 0.08, "Sc": 0.68, "Al": 0.01}, "threshold_shift_V": -0.751, "largest_force_left_eV_per_angstrom": 0.063, "dopants": {"Al": {"effective_coordination_number": 3.95, "oxygen_bond_angstrom": 1.768, "share_of_its_oxygens_on_Si": 0.2, "share_of_its_oxygens_on_Hf": 0.73}, "Sc": {"effective_coordination_number": 4.37, "oxygen_bond_angstrom": 2.069, "share_of_its_oxygens_on_Si": 0.44, "share_of_its_oxygens_on_Hf": 0.5}}, "Si_O_Si_bridges": 44, "oxygens_on_one_Si": 8, "O_O_bonds": 0}, "HSE06_on_that_structure": {"vacuum_step_hafnia_less_silica_eV": -0.983, "slab_gap_eV": 5.097}, "structure_from_the_learned_potentials": {"cell_angstrom": [10.5, 10.5, 29.0], "elements": "O O Si O Si O Si O O O O Si O Si O O Si O O O O O O Si O O O O Si O O O Si Si Si O O Si O O Si O Si O O Si Si O O Si O Si Si O Si Si O O O O O O O O O O O Si O O Si Si O O Hf Hf O O O Hf Hf O O O O Hf Hf O Hf O Hf Hf O O O O O O O Hf Hf O O O O O O O O O Hf Hf O O O Hf Hf O O Hf O Hf O O O O Hf O Hf Hf O Hf Hf O O O O O Hf O Hf O O O O Sc Al Sc O O O O O Al Sc O O O O O O Al Al Sc", "tags": "00001100111011010101000000110000100001011011001110101111010001100100101011122122111212212221211121221111211112211212122221222111222112221212122111111111111111111111", "positions_angstrom": [[2.664, 7.051, 7.687], [5.564, 3.476, 8.158], [6.219, 0.589, 7.188], [2.446, 10.055, 9.098], [7.039, 6.431, 12.056], [6.678, 10.143, 10.424], [6.163, 3.412, 6.658], [1.375, 8.033, 5.654], [7.599, 7.88, 12.475], [7.304, 6.295, 10.472], [10.197, 7.521, 12.279], [8.824, 4.387, 7.476], [3.06, 6.444, 12.415], [5.202, 2.288, 11.48], [7.292, 1.156, 8.3], [0.912, 5.533, 10.936], [5.41, 6.345, 6.164], [4.066, 7.109, 10.006], [6.736, 7.254, 5.855], [0.202, 10.12, 10.339], [0.376, 8.959, 7.906], [8.032, 5.595, 8.156], [9.531, 3.603, 8.716], [0.558, 3.048, 8.738], [3.46, 4.846, 8.736], [6.916, 9.828, 6.454], [7.35, 4.03, 15.488], [6.588, 2.27, 10.652], [0.179, 8.973, 6.307], [4.008, 6.889, 5.47], [3.392, 2.081, 8.758], [5.607, 4.732, 5.84], [0.74, 4.054, 11.531], [7.649, 8.38, 6.646], [3.836, 6.4, 8.614], [9.908, 4.815, 6.335], [5.872, 1.86, 6.191], [9.045, 8.474, 12.956], [5.21, 6.528, 7.763], [1.446, 7.938, 10.208], [10.042, 0.495, 11.512], [7.77, 8.082, 8.256], [4.179, 7.248, 11.6], [9.632, 7.051, 9.745], [9.162, 8.438, 6.008], [3.307, 0.58, 8.136], [8.157, 6.809, 9.184], [9.247, 9.996, 12.521], [2.69, 2.229, 14.853], [0.934, 4.253, 6.23], [1.932, 3.741, 12.675], [4.21, 3.451, 9.022], [7.42, 1.045, 9.956], [6.337, 10.492, 12.994], [1.087, 9.26, 9.333], [5.575, 10.091, 11.654], [0.987, 2.714, 5.608], [4.371, 3.503, 10.696], [1.383, 4.032, 7.759], [1.86, 5.415, 5.596], [4.829, 0.07, 7.884], [1.034, 3.052, 10.27], [8.886, 1.265, 10.628], [2.594, 0.757, 6.681], [7.766, 3.491, 6.676], [5.191, 2.796, 13.011], [0.278, 0.039, 5.801], [2.464, 6.873, 6.067], [4.677, 8.754, 11.833], [0.528, 1.597, 7.99], [0.302, 7.008, 10.861], [1.073, 1.298, 6.46], [5.229, 2.339, 16.643], [0.61, 1.292, 12.427], [9.117, 5.103, 19.22], [2.378, 8.638, 23.109], [0.907, 8.641, 21.716], [5.416, 6.247, 12.136], [8.878, 8.649, 21.508], [2.38, 1.636, 23.108], [8.835, 8.562, 19.327], [9.514, 10.448, 19.752], [0.563, 7.112, 16.438], [1.232, 10.39, 23.53], [1.983, 4.472, 16.305], [2.379, 5.134, 23.106], [10.295, 3.388, 21.993], [1.953, 4.98, 19.193], [7.632, 5.14, 23.093], [3.677, 6.887, 23.479], [5.042, 6.889, 22.003], [4.778, 1.602, 18.883], [3.676, 10.388, 23.484], [1.158, 1.722, 17.087], [4.355, 0.009, 15.142], [6.767, 1.35, 18.616], [8.878, 1.639, 21.511], [4.515, 0.823, 11.315], [0.91, 5.137, 21.71], [5.04, 10.388, 22.006], [3.848, 4.952, 19.384], [9.057, 8.417, 14.562], [9.139, 1.86, 17.545], [1.877, 8.668, 18.543], [3.624, 8.642, 21.523], [4.867, 10.392, 19.948], [9.903, 6.919, 19.89], [4.795, 5.233, 17.503], [4.988, 3.372, 19.932], [6.154, 8.64, 21.71], [5.043, 3.388, 22.003], [1.192, 3.354, 18.238], [10.21, 3.229, 19.794], [6.156, 1.637, 21.716], [9.679, 5.53, 15.11], [10.297, 6.889, 21.992], [6.006, 7.024, 17.853], [8.929, 6.892, 23.461], [6.486, 10.387, 23.528], [7.631, 8.64, 23.095], [8.882, 5.141, 21.508], [3.872, 3.868, 16.252], [1.232, 3.389, 23.53], [8.927, 10.392, 23.472], [3.628, 1.636, 21.522], [9.535, 8.838, 17.394], [2.788, 0.578, 16.12], [8.181, 6.426, 17.972], [7.634, 1.638, 23.099], [10.294, 10.392, 21.996], [3.676, 3.384, 23.479], [8.904, 7.228, 16.099], [8.586, 1.752, 19.459], [6.156, 5.14, 21.709], [6.487, 3.392, 23.524], [1.234, 6.886, 23.524], [4.724, 6.849, 19.681], [8.927, 3.39, 23.464], [7.275, 2.585, 16.888], [3.628, 5.135, 21.523], [3.732, 8.908, 19.087], [0.91, 1.64, 21.714], [6.488, 6.891, 23.523], [4.632, 8.302, 17.454], [1.132, 9.934, 15.935], [10.045, 0.992, 16.034], [0.561, 5.416, 16.215], [8.996, 3.981, 14.05], [7.758, 3.7, 18.812], [3.509, 0.299, 17.961], [4.712, 4.911, 14.675], [3.274, 3.062, 18.142], [10.259, 4.651, 17.602], [1.298, 2.348, 13.686], [5.808, 1.066, 14.481], [7.645, 1.247, 15.492], [10.324, 2.526, 14.718], [6.957, 8.449, 18.923], [9.848, 3.924, 12.3], [7.418, 5.376, 13.26], [6.821, 6.794, 15.831], [6.443, 5.384, 14.82], [0.839, 8.671, 17.16], [3.88, 4.643, 12.783]]}, "structure_after_r2SCAN": {"cell_angstrom": [10.5, 10.5, 29.0], "elements": "O O Si O Si O Si O O O O Si O Si O O Si O O O O O O Si O O O O Si O O O Si Si Si O O Si O O Si O Si O O Si Si O O Si O Si Si O Si Si O O O O O O O O O O O Si O O Si Si O O Hf Hf O O O Hf Hf O O O O Hf Hf O Hf O Hf Hf O O O O O O O Hf Hf O O O O O O O O O Hf Hf O O O Hf Hf O O Hf O Hf O O O O Hf O Hf Hf O Hf Hf O O O O O Hf O Hf O O O O Sc Al Sc O O O O O Al Sc O O O O O O Al Al Sc", "tags": "00001100111011010101000000110000100001011011001110101111010001100100101011122122111212212221211121221111211112211212122221222111222112221212122111111111111111111111", "positions_angstrom": [[2.664, 7.051, 7.687], [5.564, 3.476, 8.158], [6.219, 0.589, 7.188], [2.446, 10.055, 9.098], [6.919, 6.429, 11.968], [6.595, 10.14, 10.374], [6.163, 3.412, 6.658], [1.375, 8.033, 5.654], [7.561, 7.855, 12.328], [7.125, 6.263, 10.382], [10.186, 7.529, 12.313], [8.824, 4.387, 7.476], [2.929, 6.481, 12.341], [5.157, 2.29, 11.469], [7.292, 1.156, 8.3], [0.839, 5.534, 10.894], [5.41, 6.345, 6.164], [4.035, 7.142, 9.985], [6.736, 7.254, 5.855], [0.168, 10.13, 10.299], [0.376, 8.959, 7.906], [8.032, 5.595, 8.156], [9.531, 3.603, 8.716], [0.558, 3.048, 8.738], [3.46, 4.846, 8.736], [6.916, 9.828, 6.454], [7.146, 3.984, 15.331], [6.546, 2.266, 10.647], [0.179, 8.973, 6.307], [4.008, 6.889, 5.47], [3.392, 2.081, 8.758], [5.607, 4.732, 5.84], [0.631, 4.061, 11.484], [7.649, 8.38, 6.646], [3.836, 6.4, 8.614], [9.908, 4.815, 6.335], [5.872, 1.86, 6.191], [8.968, 8.458, 12.904], [5.21, 6.528, 7.763], [1.393, 7.935, 10.202], [9.993, 0.479, 11.476], [7.77, 8.082, 8.256], [4.066, 7.305, 11.579], [9.52, 7.067, 9.835], [9.162, 8.438, 6.008], [3.307, 0.58, 8.136], [8.089, 6.802, 9.187], [9.2, 9.981, 12.48], [2.551, 2.193, 14.754], [0.934, 4.253, 6.23], [1.787, 3.775, 12.661], [4.21, 3.451, 9.022], [7.37, 1.034, 9.949], [6.263, 10.495, 12.926], [1.079, 9.267, 9.328], [5.484, 10.108, 11.598], [0.987, 2.714, 5.608], [4.344, 3.524, 10.694], [1.383, 4.032, 7.759], [1.86, 5.415, 5.596], [4.829, 0.07, 7.884], [1.035, 3.05, 10.262], [8.834, 1.246, 10.606], [2.594, 0.757, 6.681], [7.766, 3.491, 6.676], [5.117, 2.758, 13.001], [0.278, 0.039, 5.801], [2.464, 6.873, 6.067], [4.533, 8.816, 11.798], [0.528, 1.597, 7.99], [0.248, 7.02, 10.877], [1.073, 1.298, 6.46], [5.049, 2.24, 16.402], [0.56, 1.282, 12.374], [8.856, 4.978, 19.005], [2.051, 8.504, 22.89], [0.581, 8.507, 21.496], [5.298, 6.33, 12.139], [8.552, 8.516, 21.289], [2.053, 1.502, 22.889], [8.507, 8.415, 19.131], [9.228, 10.3, 19.55], [0.295, 7.008, 16.337], [0.905, 10.256, 23.31], [1.728, 4.379, 16.106], [2.052, 5.0, 22.887], [9.969, 3.254, 21.774], [1.671, 4.804, 18.96], [7.306, 5.006, 22.874], [3.35, 6.753, 23.259], [4.715, 6.755, 21.784], [4.528, 1.466, 18.666], [3.349, 10.254, 23.264], [0.906, 1.579, 16.829], [4.088, -0.08, 14.901], [6.517, 1.227, 18.399], [8.552, 1.505, 21.292], [4.445, 0.85, 11.247], [0.584, 5.003, 21.491], [4.713, 10.255, 21.786], [3.565, 4.825, 19.162], [8.853, 8.413, 14.497], [8.93, 1.759, 17.367], [1.576, 8.622, 18.376], [3.298, 8.509, 21.304], [4.575, 10.265, 19.727], [9.614, 6.792, 19.676], [4.55, 5.096, 17.316], [4.688, 3.233, 19.708], [5.827, 8.506, 21.49], [4.716, 3.254, 21.783], [0.9, 3.203, 17.993], [9.926, 3.1, 19.577], [5.83, 1.503, 21.497], [9.456, 5.479, 14.92], [9.971, 6.755, 21.772], [5.682, 6.91, 17.61], [8.602, 6.758, 23.242], [6.159, 10.253, 23.308], [7.304, 8.506, 22.875], [8.555, 5.007, 21.289], [3.609, 3.718, 16.041], [0.905, 3.255, 23.31], [8.601, 10.258, 23.252], [3.301, 1.502, 21.303], [9.248, 8.739, 17.231], [2.519, 0.427, 15.922], [7.904, 6.312, 17.784], [7.307, 1.504, 22.879], [9.967, 10.258, 21.776], [3.35, 3.25, 23.259], [8.647, 7.128, 15.954], [8.328, 1.592, 19.249], [5.83, 5.006, 21.489], [6.16, 3.258, 23.305], [0.908, 6.752, 23.305], [4.404, 6.732, 19.472], [8.6, 3.256, 23.245], [7.068, 2.544, 16.731], [3.301, 5.001, 21.303], [3.438, 8.772, 18.887], [0.583, 1.506, 21.494], [6.161, 6.757, 23.303], [4.276, 8.138, 17.218], [0.857, 9.799, 15.72], [9.74, 0.887, 15.796], [0.318, 5.332, 16.038], [8.778, 3.903, 13.901], [7.486, 3.588, 18.591], [3.281, 0.16, 17.718], [4.494, 4.856, 14.523], [3.009, 2.898, 17.883], [9.975, 4.514, 17.37], [1.154, 2.366, 13.634], [5.587, 1.013, 14.411], [7.513, 1.22, 15.317], [10.133, 2.505, 14.578], [6.633, 8.317, 18.706], [9.705, 3.905, 12.168], [7.259, 5.317, 13.118], [6.561, 6.729, 15.631], [6.22, 5.306, 14.645], [0.545, 8.593, 16.994], [3.721, 4.67, 12.664]]}, "run_times": ["melt and quench of 2 cells with the learned potential PET-MAD, 64 runs (164 atoms): 2,060 to 5,225 s each on 4 vCPUs (AMD EPYC, Intel Xeon).", "r²SCAN relaxation, 128 runs (164 atoms): 98 to 963 s each on 16 vCPUs (AMD EPYC, Intel Xeon).", "HSE06 single point, 4 runs (164 atoms): 377 to 1,376 s each on 16 vCPUs (AMD EPYC, Intel Xeon)."]}